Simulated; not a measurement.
{"formula": "Ti0.75Ta0.25Fe2", "space_group": "P6_3/mmc", "property": "random alloy", "of": {"alloy": "Ti1-xTaxFe2", "x": 0.25}, "method": {"name": "r²SCAN on a special quasirandom cell of 48 atoms, at 0 K and without the entropy of mixing", "program": "The DFT code, and icet 4.0 for the arrangement", "known_error": "We have no test on such alloys, and in our tests on eight alloys of two metals, the mixing energy missed the measured or fitted one by 17 meV per atom on average, and by 48 in Cu–Au."}, "notes": ["In our tests on metals, r²SCAN made strong magnets' moments 14% too large on average, and gave moments to many that have no magnetic order, which can also shift a mixing energy.", "Spin–orbit coupling is left out, though it is strong on Ta, and can change or remove the moments, and with them the order and any gap.", "The cell holds only 4 Ta atoms, so it is a rough stand-in for a random alloy.", "The distances are means over each shared site's 16 nearest atoms.", "The formation energy is relative to ω-Ti (lower in r²SCAN than its usual form), bcc Ta and ferromagnetic bcc Fe.", "r²SCAN puts the magnetic metals Cr, Fe and Co too low in energy beside many of their compounds, so one that has been made can seem unstable, most of all where that element is among its competing phases. In our tests, the formation energies of CoSb, Co₂P, Zr₂Co, HfCo₂, FeGe, FeSi and Cr₃Si lay about 0.1 to 0.2 eV per atom above measured ones, but those of Pt's alloys with Cr or Fe (CrPt₃, FePt, FePt₃ and Fe₃Pt) lay about as far below."], "structure": {"cell": {"a": 4.844, "c": 7.873}, "sites": [[{"Ti": 0.75, "Ta": 0.25}, "4f", "1/3", "2/3", 0.0601], ["Fe", "2a", 0, 0, 0], ["Fe", "6h", 0.8312, 0.6624, 0.25]], "relaxed_in": "r²SCAN", "starting_structure": "one between the relaxed TiFe2 and TaFe2, both begun in the structure of TiFe2, which is a measured one from the Crystallography Open Database"}, "values": {"mixing_energy_meV_per_atom": 5.8, "interaction_parameter_eV_per_shared_site": 0.093, "formation_energy_eV_per_atom": -0.173, "net_spin_moment_μB_per_atom": 1.2, "mean_sizes_of_spin_moments_in_atomic_spheres_μB": {"Ti": 0.98, "Ta": 0.47, "Fe": 2.5}, "density_g_per_cm3": 8.01, "volume_Å3_per_atom": 13.33, "volume_above_vegards_law_percent": -0.1, "mean_nearest_neighbour_distances_Å": {"Ti–Ti": 2.95, "Ti–Ta": 2.98, "Ti–Fe": 2.83, "Ta–Ta": 2.96, "Ta–Fe": 2.83}}, "ground_state": {"method": "r²SCAN", "program": "dft", "energy_above_hull_meV_per_atom": 11}, "notes_on_the_results": {"notes": ["Among measured and predicted phases the hull is of TiFe2 (Fd-3m) and TaFe2 (P6_3/mmc), and lies 5 meV per atom below the end members in this structure, from which the mixing energy is taken.", "The mixing energy takes the end members on the cell's own k-points, and would be 5.8 meV per atom with them on their usual meshes. In our tests on small cells of metals, the k-points left errors of up to 4 meV per atom in the mixing energy.", "The cell's spins were started in the ferrimagnetic order that was found for TiFe2, but any on Ta as they lie in TaFe2. No other start was tried, so a lower state may exist, and a real alloy's spins may be disordered. The mixing energy is taken from each end member's own lowest state, which for TaFe2 is ferromagnetic.", "Of its spins, 12 of the 12 on Ti and 4 of the 4 on Ta ended against the net moment, and none had turned over.", "The structure is the supercell's average, in TiFe2's symmetry, and the atoms lie up to 0.02 Å from its sites. A learned potential took the relaxation's first steps, and DFT finished it.", "Another structure of this formula, one built by analogy with a form of Zr₃TaFe₈, in space group R3m, lies 9 meV per atom below the crystal. That structure has a formation energy of −0.182 eV per atom and 13.3 Å³ per atom, and is listed with 12 atoms in its primitive cell. On its own mesh of k-points, that structure's gap is zero in r²SCAN.", "The TiFe₂ on the hull lies 7 meV per atom below a measured form, which is in space group P6_3/mmc (COD 1539904)."]}, "run_times": {"this_property": ["r²SCAN single point, 14 runs (12 atoms, spin-polarised): from 16 s (75 k-points) to 85 s (320 k-points, light settings) on 4 vCPUs (AMD EPYC), summing to 14 min.", "r²SCAN single point, 22 runs (12 atoms, 320 k-points, spin-polarised, light settings): 42 s to 7.3 min each on 16 vCPUs (AMD EPYC), summing to 74 min.", "r²SCAN relaxation (12 atoms, 320 k-points, spin-polarised, 6 steps): 13 s on 16 vCPUs (AMD EPYC).", "r²SCAN single point, 8 runs (12 atoms, 320 k-points, light settings): from 8 s to 25 s (spin-polarised) on 4 vCPUs (AMD EPYC), summing to 2.4 min.", "r²SCAN single point, 8 runs (spin-polarised): from 12 s (12 atoms, 700 k-points) to 28 s (24 atoms, 160 k-points, light settings) on 16 vCPUs (AMD EPYC), summing to 3.0 min.", "r²SCAN relaxation, with its SCF unconverged (24 atoms, 128 k-points, spin-polarised, 1 step): 4.4 min on 16 vCPUs (AMD EPYC).", "r²SCAN relaxation (24 atoms, 128 k-points, spin-polarised, 7 steps): 28 min on 16 vCPUs (AMD EPYC).", "r²SCAN single point with band energies (12 atoms, 700 k-points, bands at 138 k-points, spin-polarised): 22 s on 16 vCPUs (AMD EPYC).", "The learned potential PET-OMat, first guess at the structure, which DFT may not use (12 atoms): 8 s on 4 vCPUs (Intel Xeon).", "r²SCAN single point, 5 runs (12 atoms): from 12 s (320 k-points, light settings) to 52 s (320 k-points, spin-polarised, light settings) on 4 vCPUs (Intel Xeon), summing to 2.3 min.", "r²SCAN single point, 11 runs (spin-polarised): from 7 s (12 atoms, 700 k-points) to 3.6 min (48 atoms, 150 k-points) on 16 vCPUs, summing to 8.1 min.", "r²SCAN relaxation, 4 runs (spin-polarised): from 9 s (12 atoms, 320 k-points, 6 steps) to 3.4 min (48 atoms, 4×4×4 k-mesh, 4 steps) on 16 vCPUs, summing to 4.9 min.", "r²SCAN single point with band energies (12 atoms, 700 k-points, bands at 138 k-points, spin-polarised): 37 s on 16 vCPUs (Intel Xeon).", "The learned potential PET-OMat, relaxations of the shaken end members, with the choice of their supercell (48 atoms): 26 s on 4 vCPUs (Intel Xeon).", "icet and the learned potential PET-OMat, search for a special quasirandom structure, and its relaxation to start DFT from (48 atoms): 22 s on 4 vCPUs (Intel Xeon).", "Together these used 34 vCPU-hours.", "Its runs, timed or not, include those on its pure end members."]}}